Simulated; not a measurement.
{"formula": "YMnSi", "space_group": "P4/nmm", "property": "Bader charges", "method": {"name": "r²SCAN, with Bader's analysis of the density", "program": "our DFT code", "known_error": "In our tests on over 100 crystals, our DFT code's and VASP's mean charges of an element differed by 0.01 e in the median, and by about 0.3 e at most, in perchlorates, where our DFT code's match a calculation with all the electrons."}, "notes": ["A Bader charge is not an oxidation state: in a salt it's usually smaller, and in an alloy it also counts how the atoms share the space.", "Our own script averages the atoms' charges, and gives any maximum of the density on a bond between two like atoms of a non-metal or metalloid to those atoms.", "Electrons between the atoms, as in an electride, count as an atom's unless the density has a maximum there.", "The remaining notes are on the crystal's structure and ground state.", "r²SCAN can give a metal moments that are too large, or that the real one lacks, and can choose the wrong order.", "r²SCAN's large moments on Mn made several metals' volumes over 5% too large in our tests."], "structure": {"origin_choice": 2, "cell": {"a": 4.025, "c": 7.155}, "sites": [["Y", "2c", 0.25, 0.25, 0.3459], ["Mn", "2a", 0.75, 0.25, 0], ["Si", "2c", 0.25, 0.25, 0.78]], "relaxed_in": "r²SCAN", "starting_structure": "a calculated one from the Materials Project"}, "values": {"mean_charges_e": {"Y": 1.51, "Mn": 0.3, "Si": -1.81}, "mean_basin_volumes_Å3": {"Y": 17.1, "Mn": 14.1, "Si": 26.7}}, "ground_state": {"method": "r²SCAN", "program": "our DFT code", "energy_above_hull_meV_per_atom": 0, "magnetic_order": "antiferromagnetic"}, "run_times": {"this_property": ["Our DFT code, r²SCAN single point with Bader charges (6 atoms, 720 k-points, spin-polarised): 23 s on 4 vCPUs (AMD EPYC)."]}}